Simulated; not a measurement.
{"formula": "Er2Cu2O5", "space_group": "Pna2_1", "property": "dielectric response", "method": {"name": "r²SCAN finite displacements for the vibrations and the Born charges, by forces and Berry phases, and HSE06 perturbation theory for the electronic permittivity, at 0 K, in its magnetic order", "program": "our DFT code", "known_error": "In our tests of this method on magnetic insulators in which HSE06 gave a value, most of them with a U, the electronic permittivity was typically 5% from the measured one (12 crystals, whose mean errors reached 10%), and the static one typically 7% (15, many measured at room temperature, whose mean errors reached 21%), but no tested crystal had 4f in the core."}, "notes": ["Perturbation theory here doesn't take r²SCAN with spin, so the electronic permittivity is HSE06's, on the same structure.", "The indices and the reflectance, at normal incidence, hold well below the gap and above the vibrations, and the polarisability is by Clausius and Mossotti's relation. A single permittivity is a mean over directions, and the single index and the reflectance follow from the mean electronic permittivity. The principal indices are listed lowest first, and the birefringence is their spread.", "Tensors have x along a and y in the plane of a and b, and a Born tensor is that of the atom at its site's listed position, with a row for each direction of the field. An element's sites are numbered in the structure's order.", "The listed frequencies are harmonic, at Γ and transverse, with each degenerate set given once. Stability away from Γ wasn't calculated.", "The static permittivity is for a cell that keeps its shape, so it leaves out any part from a piezoelectric strain.", "The remaining notes are on the crystal's structure and ground state.", "Er is calculated as trivalent, with its 4f electrons held in the core, so their moment and levels are left out. Its PAW file is pslibrary's, regenerated with an added f projector that was set by agreement with VASP.", "r²SCAN can choose the wrong magnetic order, or give one to a crystal that really has none."], "caution": "Some of these results are doubtful; see the notes after them.", "values": {"static_permittivity": 12.1, "electronic_permittivity": 4.0, "ionic_permittivity": 8.06, "refractive_index": 2.0, "principal_refractive_indices": [1.934, 2.02, 2.042], "birefringence": 0.108, "reflectance_below_the_gap": 0.111, "electronic_polarisability_Å3_per_formula_unit": 13.6, "static_permittivity_tensor": [[10.9, 0, 0], [0, 12.2, 0], [0, 0, 13.0]], "electronic_permittivity_tensor": [[4.17, 0, 0], [0, 3.74, 0], [0, 0, 4.08]], "born_charges_e": [{"site": "Er1", "mean": 3.95, "tensor": [[3.65, 0, 0.21], [0.22, 4.13, 0.37], [0.24, -0.02, 4.06]]}, {"site": "Er2", "mean": 3.95, "tensor": [[3.65, -0.02, 0.22], [-0.19, 4.15, -0.35], [0.26, -0.08, 4.06]]}, {"site": "Cu1", "mean": 1.65, "tensor": [[2.2, -0.44, -0.24], [-0.3, 0.95, -0.11], [-0.19, -0.15, 1.81]]}, {"site": "Cu2", "mean": 1.64, "tensor": [[2.2, -0.44, -0.25], [-0.29, 0.92, -0.11], [-0.2, -0.15, 1.8]]}, {"site": "O1", "mean": -2.15, "tensor": [[-2.46, 0.23, -0.19], [0.04, -1.98, 0], [-0.32, -0.1, -2.01]]}, {"site": "O2", "mean": -2.42, "tensor": [[-2.32, -0.1, 0.29], [-0.16, -2.15, 0.05], [0.36, -0.2, -2.8]]}, {"site": "O3", "mean": -2.04, "tensor": [[-2.14, 0, -0.28], [0.01, -1.9, 0], [-0.17, 0, -2.08]]}, {"site": "O4", "mean": -2.42, "tensor": [[-2.32, 0.11, 0.3], [0.03, -2.14, 0.01], [0.37, 0.11, -2.81]]}, {"site": "O5", "mean": -2.16, "tensor": [[-2.46, 0.24, -0.19], [0.05, -1.98, -0.01], [-0.32, -0.05, -2.02]]}], "infrared_active_frequencies_cm-1": [61, 62, 66, 72, 73, 76, 81, 86, 91, 111, 114, 121, 122, 123, 124, 125, 133, 135, 136, 153, 155, 166, 176, 190, 191, 193, 203, 205, 212, 215, 250, 250, 259, 291, 295, 299, 299, 306, 311, 317, 323, 326, 328, 352, 354, 360, 360, 362, 364, 372, 374, 384, 395, 398, 411, 416, 421, 426, 442, 447, 453, 481, 488, 496, 509, 519, 524, 527, 536, 550, 553, 594, 596, 615, 620, 629, 636, 639], "permittivity_that_each_adds": [0.2, 0.0, 0.26, 0.02, 0.01, 0.0, 0.08, 0.15, 0.02, 0.13, 0.01, 0.0, 0.0, 0.01, 0.0, 0.0, 0.37, 0.0, 0.0, 0.01, 0.0, 0.38, 0.12, 0.69, 0.06, 0.0, 0.09, 0.0, 0.0, 0.3, 0.02, 0.0, 0.0, 0.07, 0.0, 0.0, 0.07, 0.18, 1.36, 0.02, 0.16, 0.08, 0.0, 0.01, 0.09, 0.02, 0.01, 0.04, 0.02, 0.08, 0.08, 0.12, 0.82, 0.01, 0.01, 0.01, 1.14, 0.01, 0.0, 0.48, 0.0, 0.0, 0.11, 0.0, 0.01, 0.0, 0.0, 0.0, 0.01, 0.0, 0.04, 0.0, 0.0, 0.02, 0.0, 0.01, 0.0, 0.0], "other_optical_frequencies_cm-1": [56, 64, 77, 88, 114, 122, 134, 153, 176, 193, 216, 249, 294, 316, 324, 344, 359, 371, 377, 427, 441, 496, 510, 527, 551, 630, 637], "highest_polar_longitudinal_frequency_cm-1": 647}, "structure": {"cell": {"a": 10.733, "b": 3.448, "c": 12.366}, "sites": [["Er", "4a", 0.0428, 0.2192, 0], ["Er", "4a", 0.2075, 0.2184, 0.3287], ["Cu", "4a", 0.0113, 0.3426, 0.7169], ["Cu", "4a", 0.2381, 0.153, 0.6125], ["O", "4a", 0.0718, 0.2792, 0.5664], ["O", "4a", 0.0759, 0.7247, 0.3561], ["O", "4a", 0.1248, 0.3335, 0.1644], ["O", "4a", 0.1744, 0.7212, 0.9734], ["O", "4a", 0.1774, 0.215, 0.7635]], "relaxed_in": "r²SCAN", "starting_structure": "a measured one from the Crystallography Open Database"}, "ground_state": {"method": "r²SCAN", "program": "our DFT code", "energy_above_hull_meV_per_atom": 30, "magnetic_order_without_4f_moments": "antiferromagnetic"}, "notes_on_the_results": {"notes": ["Of the 8.06 that the ions add to the mean permittivity, 1.36 comes from the vibration at 311 cm⁻¹ (kinetic energy 82% O and 12% Cu), 1.14 from that at 421 cm⁻¹ (77% O and 20% Cu) and 0.82 from that at 395 cm⁻¹ (79% O and 20% Cu). The lowest vibration that adds 0.1 or more is at 61 cm⁻¹ (74% Er, 13% Cu and 13% O), and adds 0.20. The polar vibrations' mean frequency, weighted by what each adds and taken over inverse squares, is 171 cm⁻¹.", "The lowest optical vibration's kinetic energy is 83% Er and 10% O, and the highest one's 96% O.", "Where the gap without exact exchange is narrow or closed, as it is here, HSE06's electronic permittivity can be far off.", "For comparison, the crystal was relaxed again and calculated wholly in PBEsol, with a U of 7 eV on Cu. Its volume there is 0.7% smaller. Its gap on the k-mesh is then 1.70 eV. That gives a mean electronic permittivity of 4.91 and a static one of 13.4, with the lowest vibration at 56 cm⁻¹. That relaxation, and any run in PBEsol with phonons or Berry phases, count in this record's times, but not in its values.", "The remaining notes are on the crystal's structure and ground state.", "Without a U, the gap in r²SCAN of a compound with moments on an open d shell can be several times too narrow."]}, "run_times": {"this_property": ["Our DFT code, r²SCAN finite-difference Γ-point phonons with their ground state (36 atoms, 60 k-points, spin-polarised): 2.0 h on 16 vCPUs (AMD EPYC).", "Our DFT code, r²SCAN single point with Berry-phase polarisation, 55 runs (36 atoms, 132 k-points, spin-polarised): 87 s to 9.7 min each on 16 vCPUs, summing to 2.8 h.", "Our DFT code, HSE06 single point (36 atoms, 20 k-points, spin-polarised): 15 min on 16 vCPUs (AMD EPYC).", "Our DFT code, HSE06 DFPT permittivity and Born charges with their ground state (36 atoms, 20 k-points, spin-polarised): 92 min on 32 vCPUs (Intel Xeon).", "Our DFT code, PBEsol+U single point, 2 runs (36 atoms, 24 k-points, spin-polarised): 2.4 min each on 4 vCPUs (Intel Xeon).", "Our DFT code, PBEsol+U single point (36 atoms, 108 k-points, spin-polarised): 2.9 min on 16 vCPUs (Intel Xeon).", "Our DFT code, PBEsol+U search for the lowest filling of the orbitals (36 atoms, 6 k-points, spin-polarised, light settings): 64 s on 4 vCPUs (Intel Xeon).", "Our DFT code, PBEsol+U relaxation (36 atoms, 24 k-points, spin-polarised, 7 steps): 4.7 min on 16 vCPUs (Intel Xeon).", "Our DFT code, PBEsol+U single point with band energies, 3 runs (36 atoms, 108 k-points, spin-polarised): from 4.0 min (bands at 39 k-points) to 5.6 min (bands at 85 k-points) on 16 vCPUs (Intel Xeon), summing to 15 min.", "Our DFT code, PBEsol+U DFPT Γ-point phonons, permittivity and Born charges with their ground state (36 atoms, 40 k-points, 160-point k-mesh for the field's response in a reduced basis, spin-polarised): 89 min on 32 vCPUs (AMD EPYC).", "Together these used 184 vCPU-hours."]}}